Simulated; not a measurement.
{"property": "adsorption energy", "adsorbate": "EtCOOH", "adsorbate_name": "propionic acid", "adsorbate_formula": "C3H6O2", "surface": "bare θ-TaN(0001), ending in Ta", "series": ["Adsorption of the carboxylic acids, RCOOH, on bare θ-TaN(0001), ending in Ta, changing the group R", "Adsorption of ethyl compounds, EtX, on bare θ-TaN(0001), ending in Ta, changing the head group X"], "definition": "The energy of the slab with one adsorbate, less those of the relaxed clean slab and the free adsorbate, so that a negative one means binding. It has no zero-point, thermal or spin–orbit term.", "method": "Plane-wave PAW DFT, with a dipole correction and Gaussian smearing of 0.2 eV, extrapolated to none. r²SCAN+rVV10 relaxed the slabs at a cutoff of 570 eV with a shifted 2×2 mesh, and their energies are single points with a shifted 3×3 mesh. rev-vdW-DF2 and vdW-DF2 each relaxed the lowest structure and its references again, with no search of its own (so a looser form may be lower in it) and with the slab scaled to its own lattice, at 510 eV (570 for vdW-DF2). The free adsorbate is in a box, at Γ with 0.01 eV of smearing, relaxed from a conformer that the learned potential OrbMol chose. The DFT code's cutoffs are the middle of a smooth edge, and its single points have its search for lower electronic states. The slab's runs have no spin.", "slab": "The slab was cut from the bulk crystal, with 7 atomic layers, and Ta outermost on both sides. The lowest 3 are held at the bulk's places. Its cell has 48 Ta and 36 N, and one adsorbate on one side, which is 1.12 per nm².", "search": "The learned potential PET-MAD with D3 and another learned potential proposed poses from 240 starts and 48 further moves. DFT took a few steps in 10 trials, and went on to relax 3. The search was for the whole molecule, and didn't look for its reactions, whose products may lie much lower. Starts were put in contact, so a barrier may lie between the gas and a structure here.", "known_errors": "Against 5 measured energies of small molecules on RuO₂, IrO₂ and TiN, r²SCAN+rVV10 failed our check. It missed them by 0.47 eV on average (41% of their mean), mostly binding too strongly. The other methods' errors in the energies were 31% in rev-vdW-DF2, 17% in vdW-DF2 and 36% in RPBE. Against the RPA on its own structures, on Cu, Ru, Mo and TiN, r²SCAN+rVV10 bound molecules more strongly by 0.42 eV on average (44%, in 38 cases), and atoms and radicals by 0.45 eV (12%, in 17). rev-vdW-DF2 did so by 21% and 13%. In 70 random cases, two searches that were at least as thorough as this one differed by over 0.05 eV in five (by up to 1.2 eV, or about 50%), and in a sixth only one of them found a minimum with the molecule whole. So a lower structure is missed in a few per cent or more. In 25 cases, 1.3 to 2 times the area moved the energy by 0.02 eV on average (1%), and 0.19 at most. On ten metallic faces two more held layers moved CO's and O's energies by 0.06 eV on average (2%), and by 0.13 at most.", "notes": ["θ-TaN has the structure of WC, and isn't the usual hexagonal phase, ε. Barrier films are mostly cubic or amorphous.", "The energies here count from a higher, metastable form."], "adsorption_energy_eV": {"r²SCAN+rVV10": -2.89, "rev-vdW-DF2": null, "vdW-DF2": null}, "why_null": {"rev-vdW-DF2": "It didn't keep this form in that functional. It is split into C3H6O (bonded to the surface's Ta) and O (bonded to the surface's Ta). Within the adsorbate 1 C–O bond opened.", "vdW-DF2": "It didn't keep this form in that functional. It is split into C3H5 (bonded to the surface's Ta), O (bonded to the surface's Ta) and OH (bonded to the surface's Ta). Within the adsorbate 2 C–O bonds opened."}, "lower_product_from_another_start": {"about": "So in r²SCAN+rVV10 the whole adsorbate is at best metastable. The barrier to this wasn't calculated and may be high, and other products may lie lower.", "binding": "It is split into C3H5 (bonded to the surface's Ta), O (bonded to the surface's Ta) and OH (bonded to the surface's Ta). Within the adsorbate 2 C–O bonds opened.", "energy_from_the_same_zero_eV": {"r²SCAN+rVV10": -8.36, "rev-vdW-DF2": -7.7, "vdW-DF2": -7.22}}, "log10_of_the_desorption_rate_per_s": {"about": "Only an estimate, which takes the binding energy for the barrier. Its prefactor of 1e16 per second is assumed, and could be off by two or three powers of ten. Each 0.1 eV of error in the energy is about another, and r²SCAN+rVV10 mostly binds too strongly, so the true rate is probably higher. A reaction may come first.", "150 °C": {"r²SCAN+rVV10": -18}, "300 °C": {"r²SCAN+rVV10": -9}}, "in_r²SCAN+rVV10": {"geometry": {"about": "A bond here is a distance within 0.4 Å of the sum of two covalent radii, or 0.3 Å with H.", "binding": "1 of its C is bonded to 1 Ta of the surface; 1 of its O is bonded to 3 Ta of the surface; 1 of its O is bonded to 1 Ta of the surface.", "bonds_to_the_surface": {"adsorbate C (which had bonds to 1 C and 2 O) to surface Ta (which had 3 N among its neighbours)": {"ang": [2.19], "bond_index_ICOBI": [0.57]}, "adsorbate O (which had bonds to 1 C) to surface Ta (which had 3 N among its neighbours)": {"ang": [2.11, 2.19, 2.29], "bond_index_ICOBI": [0.47, 0.35, 0.33]}, "adsorbate O (which had bonds to 1 C and 1 H) to surface Ta (which had 3 N among its neighbours)": {"ang": [2.27], "bond_index_ICOBI": [0.32]}}, "height_of_its_lowest_O_over_the_outermost_Ta_ang": 1.36, "its_most_changed_bonds_free_and_adsorbed_ang": {"C–O": [[1.204, 1.534], [1.356, 1.432]]}, "largest_move_in_the_slab_but_for_H_ang": {"Ta": 0.09}, "shortest_distance_to_its_periodic_images_ang": 5.74}, "parts_of_the_energy_eV": {"straining_the_slab": 0.15, "straining_the_adsorbate": 4.56, "between_its_periodic_images_without_the_slab": 0.03, "joining_the_two_in_those_shapes": -7.63}, "rVV10's_term_within_the_whole_eV": -0.49, "bader_charges_e": {"net_on_the_adsorbate's_atoms": -1.2, "at_its_closest_bonds_before_and_after": {"adsorbate C (which had bonds to 1 C and 2 O)": [1.63, 0.47], "adsorbate O (which had bonds to 1 C and 1 H)": [-1.15, -1.21], "adsorbate O (which had bonds to 1 C)": [-1.23, -1.17], "surface Ta (which had 3 N among its neighbours)": [0.79, 1.2]}}, "dipole_of_the_free_adsorbate_debye": 1.65, "work_function_clean_and_covered_eV": [5.23, 3.99], "d_band_centre_of_the_clean_site_from_the_fermi_level_eV": {"Ta": 1.42}, "structure": {"about": "In Å, from the slab's nearest atom, with z along the outward normal.", "cell_ang": [[10.15, 0.0, 0.0], [-5.075, 8.79, 0.0], [0.0, 0.0, 30.0]], "adsorbate": ["C 2.12 2.99 3.57", "C 2.22 1.48 3.47", "C 2.18 0.91 2.09", "O 0.89 1.33 1.38", "O 2.19 -0.52 2.14", "H 2.18 3.30 4.61", "H 2.94 3.47 3.02", "H 1.18 3.36 3.16", "H 3.16 1.13 3.91", "H 1.41 1.01 4.05", "H 1.50 -0.89 2.73"], "nearest_atoms_of_the_slab": ["Ta 0.00 0.00 0.00", "Ta 2.61 1.54 0.03", "Ta 2.55 -1.45 0.10", "Ta 0.04 2.98 0.04", "N 0.88 1.51 -1.43", "Ta 2.58 4.46 -0.01", "Ta -2.51 1.51 0.00", "Ta 0.01 -2.89 0.00", "Ta 5.16 0.04 0.02", "Ta 5.13 2.99 0.01", "N 3.43 0.05 -1.44"]}}, "orbital_levels_from_the_vacuum_eV": {"about": "An empty level within 1.2 eV of the vacuum is left out.", "r²SCAN+rVV10": {"free_adsorbate": {"highest_filled": -6.78}}}, "runs_below": "They are those on the slab with its adsorbate, and any that ran out of memory. The references' had like inputs, and are left out with their warnings. The first steps were stopped after six on purpose, which the DFT code can call a failure.", "run_times": ["relaxations with a learned potential, and not DFT (95 atoms): 53 s on one shared H100.", "search for poses with the learned potential PET-MAD-S 1.6.0 and D3 (95 atoms): 828 s on 16 vCPUs (AMD EPYC).", "r²SCAN+rVV10 first steps from several poses in the DFT code, 3 runs (95 atoms): 941 to 1,008 s each on 8 vCPUs (AMD EPYC, Intel Xeon).", "r²SCAN+rVV10 relaxation, 3 runs (95 atoms): 119 to 2,850 s each on 8 vCPUs (AMD EPYC, Intel Xeon).", "run in the DFT code that needed more memory, 2 runs: 762 to 1,279 s each on 8 vCPUs (AMD EPYC).", "r²SCAN+rVV10 single point (95 atoms): 1,951 s on 16 vCPUs (Intel Xeon).", "r²SCAN+rVV10 single point (95 atoms): 735 s on 8 vCPUs (AMD EPYC).", "rev-vdW-DF2 relaxation, 2 runs (95 atoms): 195 to 319 s each on 8 vCPUs (AMD EPYC).", "rev-vdW-DF2 single point, 2 runs (95 atoms): 262 to 296 s each on 8 vCPUs (Intel Xeon).", "vdW-DF2 relaxation, 2 runs (95 atoms): 529 to 2,279 s each on 8 vCPUs (AMD EPYC, Intel Xeon).", "vdW-DF2 single point, 2 runs (95 atoms): 215 to 727 s each on 8 vCPUs (AMD EPYC, Intel Xeon)."]}